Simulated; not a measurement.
{"formula": "Sr2Ag3In2", "space_group": "Cmcm", "property": "orbital make-up of the electronic states", "method": {"name": "r²SCAN, with Löwdin's projections of the states", "program": "our DFT code", "known_error": "In our tests on 61 crystals, our DFT code and VASP agreed within 0.05 eV on a centre and 1 point on a share nine times in ten, but another choice of orbitals often changes a share by 10 to 60% of itself, and typically moves a centre by 0.1 eV, or by 0.3 for an early metal's d and 0.7 for a metal's p."}, "notes": ["Our DFT code projects the states on free atoms' orbitals, made orthogonal by Löwdin's method, and our own script averages over energy, so counts and shares are approximate.", "A shell's centre is the mean energy of the middle 80% of its filled states, over all its element's atoms, and its marks are the means around their 10% and 90% points. Its count includes its share of the bonds, so a formally empty shell has one too.", "Energies are from the Fermi level, and states are counted down to −12 eV, or −17 for In 5s and In 5p. A shell may have gaps between its marks, so its centre is a mean and needn't be a level. Weight in a distant band can pull a mark far out, and the centre too.", "Densities of states are of both spins, and are converged to about 5%, except beside narrow peaks and in dips. Those at the Fermi level are averaged over about 0.1 eV, so beside a steep edge they take in its tail.", "The rest of the states lies in shells that aren't named, such as most elements' outer s, or in no orbital, as between the atoms. Most metals' empty p shells aren't projected on, so their neighbours' counts and shares take in part of that weight.", "The empty d shell of Sr is projected on for the shares, and not for the counts.", "The d shell of Sr is wide enough to take in part of the neighbours' states, so its weight at the Fermi level can be too high.", "These states are calculated without spin–orbit coupling, which would split In 5p."], "values": {"filled_shells": {"Ag 4d": {"electrons_per_atom": 9.8, "centre_eV": -5.1, "lower_mark_eV": -5.7, "upper_mark_eV": -4.3}, "In 5s": {"electrons_per_atom": 1.4, "centre_eV": -5.48, "lower_mark_eV": -7.8, "upper_mark_eV": -1.5}, "In 5p": {"electrons_per_atom": 2.6, "centre_eV": -2.42, "lower_mark_eV": -6.0, "upper_mark_eV": -0.4}}, "states_at_the_fermi_level_per_eV_per_atom": 0.4, "mean_states_per_eV_per_atom_in_ranges_from_the_fermi_level": {"−1.5 to 0 eV": 0.39, "−0.3 to 0 eV": 0.39, "0 to 0.3 eV": 0.43, "0 to 1.5 eV": 0.5}, "shares_at_the_fermi_level_percent": {"Sr 4d": 34, "In 5p": 34, "In 5s": 4, "Ag 4d": 4, "the rest": 24}, "states_at_the_fermi_level_per_eV_per_atom_of_its_element": {"Sr 4d": 0.47, "Ag 4d": 0.035, "In 5s": 0.06, "In 5p": 0.47}}, "structure": {"cell": {"a": 4.602, "b": 20.347, "c": 7.961}, "sites": [["Sr", "4c", 0, 0.0592, 0.25], ["Sr", "4c", 0, 0.8498, 0.25], ["Ag", "4c", 0, 0.2268, 0.25], ["Ag", "8f", 0, 0.4403, 0.0734], ["In", "8f", 0, 0.3078, 0.5558]], "relaxed_in": "r²SCAN", "starting_structure": "a calculated one from the Alexandria database"}, "ground_state": {"method": "r²SCAN", "program": "our DFT code", "energy_above_hull_meV_per_atom": 39, "magnetic_order": "none"}, "notes_on_the_results": {"notes": ["Within 1.5 eV of the Fermi level the density of states, per eV and atom and averaged over about 0.1 eV, is highest (0.58) at +1.00 eV. Within 1.5 eV of the Fermi level it is lowest (0.33) at −0.30 eV."]}, "run_times": {"this_property": ["Our DFT code, r²SCAN single point with density of states, 2 runs (14 atoms, 320 k-points, 2,025-point k-mesh for the density of states): 87 s to 1.7 min each on 16 vCPUs (AMD EPYC).", "Of these, the runs added for the analysis of the shells (methods run: r²SCAN) used 23 vCPU-minutes.", "Of these, the runs added for the analysis of the Fermi level (methods run: r²SCAN) used 27 vCPU-minutes.", "A calculation may also rest on runs that weren't added for it."]}}